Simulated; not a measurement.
{"formula": "Ba4IrPd", "space_group": "C2/c", "property": "magnetic ground state among collinear orders", "method": {"name": "r²SCAN+rVV10", "program": "dft", "known_error": "On metals with no moment on V to Ni or in an f shell in our tests, it told rightly whether a magnet has a net moment or is an antiferromagnet in 4 of 7, gave moments to 7 of 18 that have no magnetic order, and made weak magnets' moments several times too large. Its competing phases and elements may have used any of our builds. Put on one zero, their energies agreed within 0.13 meV per atom in nine of ten, but about one magnetic run in fifty ended in another state."}, "notes": ["The moments are spins alone, and a site's is that within a sphere whose radius is about 0.4 of its atom's shortest bond.", "A label such as Ba1 counts that element's sites, in the structure's order."], "caution": "Some of these results are doubtful; see the notes after them.", "values": {"magnetic_order": "antiferromagnetic", "kind_of_order_is_decided_in_this_method": true, "net_moment_μB_per_formula_unit": 0.0, "site_moments_μB": {"Ba1": [0.03, -0.03, 0.01, -0.01], "Ba2": [0.01, -0.01], "Ir": [0.01, -0.01]}, "list_of_orders": [{"order": "spins opposed in all of the Ba2–Ba2 pairs at 4.11 Å", "energy_meV_per_magnetic_atom": -13.2}, {"order": "spins opposed in none of the Ba1–Ir pairs at 2.85 Å, half of the Ba2–Ir pairs at 3.09 Å, half of the Ba2–Ba2 pairs at 4.11 Å, none of the Ba1–Ba2 pairs at 4.16 Å, half of the Ba1–Ba1 pairs at 4.57 Å and half of the Ir–Ir pairs at 7.09 Å", "energy_meV_per_magnetic_atom": -12.5}, {"order": "the ground state's order (spins opposed in all of the Ba1–Ba1 pairs at 4.57 Å)", "energy_meV_per_magnetic_atom": -11.7}, {"order": "spins opposed in all of the Ba1–Ir pairs at 2.85 Å, half of the Ba2–Ir pairs at 3.09 Å, half of the Ba2–Ba2 pairs at 4.11 Å, all of the Ba1–Ba2 pairs at 4.16 Å, half of the Ba1–Ba1 pairs at 4.57 Å and half of the Ir–Ir pairs at 7.09 Å", "energy_meV_per_magnetic_atom": -8.6}, {"order": "parallel spins", "energy_meV_per_magnetic_atom": 0}]}, "structure": {"cell": {"a": 9.12, "b": 17.78, "c": 7.728, "beta": 126.06}, "sites": [["Ba", "8f", 0.2396, 0.1834, 0.2518], ["Ba", "8f", 0.2399, 0.0507, 0.7378], ["Ir", "4e", 0, 0.0794, 0.25], ["Pd", "4e", 0, 0.5742, 0.25]], "relaxed_in": "r²SCAN+rVV10", "starting_structure": "a calculated one from the Alexandria database"}, "ground_state": {"method": "r²SCAN+rVV10", "program": "dft", "energy_above_hull_meV_per_atom": 61}, "notes_on_the_results": {"notes": ["By their coarse meshes of k-points, the list's energies can be several meV off.", "Spins are parallel out to 4.54 Å, and opposed in all of the Ba1–Ba1 pairs at 4.65 Å and in all at 4.77 Å. Each spin is spread over several atoms or lies between them. The spin density's absolute value adds up to 0.95 μB per formula unit, and the moments within atomic spheres, without their signs, to 0.07. The state that counts as parallel spins has a net moment of 0.67 μB per formula unit. DFT often gives a metal weak moments that the real one lacks, so this one's may not be real.", "This is the lowest state found from 17 collinear starts. The list's distances and energies, per magnetic atom, are from rougher runs with fewer k-points, on the structure relaxed from parallel spins. With the two compared states relaxed and with the full k-points, this state lies 8.3 meV per magnetic atom below parallel spins. Most of the moment lies outside the spheres of the atoms that count as magnetic, so these energies aren't couplings between those atoms' spins. The list leaves out the starts that lost their opposed spins, or that were compared only on other k-points, and some higher states. On the structure relaxed from parallel spins, this order lies 7.6 meV per magnetic atom below them with the full k-points, and 7.9 below them with a finer mesh. The atoms that count as magnetic here are half of the Ba.", "In its magnetic order, a distortion strains the crystal by up to 0.3% and shifts atoms by up to 0.02 Å, which is averaged out in the structure that is given.", "Its bands and formation energy have no values with spin–orbit coupling, since the run with it ended with other moments than the run without, which may or may not be the coupling's doing.", "Another opposed order of its spins, which wasn't relaxed, may lie as low, and would have somewhat different moments and bands."]}}